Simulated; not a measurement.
{"formula": "CaY2PtO6", "space_group": "P2_1/c", "property": "band gap", "method": {"name": "HSE06, without phonons or spin–orbit coupling, but for the values that name the coupling", "program": "dft", "known_error": "We have no test on such crystals, and in our tests on nine compounds of Pd, Pt or Ir without moments, none an oxide, fluoride or chloride, HSE06 missed the measured gap by 0.3 eV on average, either way."}, "notes": ["If this gap lies between the filled and the empty d levels of Pt, excitations within that shell can absorb light far below it.", "The change that spin–orbit coupling makes to the gap is from HSE06 made self-consistent with it.", "Coordinates of k are in the reciprocal axes of the conventional cell."], "structure": {"cell": {"a": 5.464, "b": 5.833, "c": 9.645, "beta": 124.56}, "sites": [["Ca", "2a", 0, 0, 0], ["Y", "4e", 0.2663, 0.0662, 0.7436], ["Pt", "2d", 0.5, 0, 0.5], ["O", "4e", 0.1279, 0.0734, 0.2694], ["O", "4e", 0.2555, 0.6775, 0.0589], ["O", "4e", 0.4121, 0.2095, 0.0812]], "relaxed_in": "r²SCAN", "starting_structure": "a guess, made by putting other elements into a known structure and scaling its cell"}, "values": {"band_gap_eV": 3.98, "gap_type": "indirect", "valence_top_at": "zone-boundary point k = (0.5, 0, −1)", "conduction_bottom_at": "zone-boundary point k = (0.5, 0.5, −0.5)", "least_direct_gap_eV": 4.07, "least_direct_gap_at": "zone-boundary point k = (0.5, 0.5, −0.5)", "band_gap_with_spin_orbit_eV": 3.94, "least_direct_gap_with_spin_orbit_eV": 3.99}, "ground_state": {"method": "r²SCAN", "program": "dft", "energy_above_hull_meV_per_atom": 67, "band_gap_eV": 2.64, "band_gap_with_spin_orbit_eV": 2.58, "magnetic_order": "none"}, "run_times": {"this_property": ["HSE06 single point with band energies, 2 runs (20 atoms): 52 s (18 k-points, bands at 2 k-points) and 84 s (36 k-points, bands at 6 k-points) on 16 vCPUs (AMD EPYC).", "HSE06+SOC single point with band energies (20 atoms, 18 k-points, bands at 2 k-points): 1.9 min on 32 vCPUs (AMD EPYC).", "Together these used 99 vCPU-minutes."]}}